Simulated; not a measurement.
{"formula": "Sc2S3", "space_group": "P-1", "property": "quasiparticle band gap", "method": {"name": "G₀W₀ from r²SCAN, without phonons or spin–orbit coupling", "program": "dft", "known_error": "In our tests on 44 semiconductors without heavy atoms, none an oxide, G₀W₀ from r²SCAN missed the measured band gap by 0.15 eV on average, and was more often too wide."}, "notes": ["Excitons absorb light below this gap: by some tens of meV in a covalent semiconductor, by up to several tenths of an eV in an oxide, and by 1 to 4 eV where molecular ions or separate groups, such as NO₂⁻ or VO₄³⁻, hold them.", "The DFT code gives the quasiparticle levels, and our own scripts extrapolate them in plane waves and k-points and interpolate them onto a denser mesh of k-points.", "Coordinates of k are in the reciprocal axes of the conventional cell."], "caution": "Some of these results are doubtful; see the notes after them.", "values": {"band_gap_eV": 2.71, "gap_type": "indirect", "valence_top_at": "Γ", "conduction_bottom_at": "zone-boundary point k = (0.5, 0.5, 0.5)", "least_direct_gap_eV": 3.27, "least_direct_gap_at": "zone-boundary point k = (0.5, 0.5, 0)", "numerical_error_eV": 0.07, "quasiparticle_weight_at_valence_top": 0.76, "quasiparticle_weight_at_conduction_bottom": 0.75, "gap_between_the_same_states_in_r²SCAN_eV": 1.6, "gap_between_the_same_states_with_bare_exchange_eV": 9.7}, "measured": ["Measured on Sc2S3 (Fddd): band gap 2.8 eV.", "Measured on Sc2S3 (Fddd): band gap 2.78 eV.", "Measured on Sc2S3 (Fddd): band gap 2.53 eV (powder, diffuse reflection spectroscopy)."], "structure": {"cell": {"a": 6.41, "b": 6.409, "c": 12.266, "alpha": 79.98, "beta": 85.02, "gamma": 60.04}, "sites": [["Sc", "1a", 0, 0, 0], ["Sc", "1g", 0, 0.5, 0.5], ["Sc", "2i", 0.3324, 0.3327, 0], ["Sc", "2i", 0.3329, 0.8409, 0.4778], ["Sc", "2i", 0.3349, 0.7474, 0.7531], ["S", "2i", 0.0086, 0.7069, 0.8806], ["S", "2i", 0.0258, 0.1134, 0.6186], ["S", "2i", 0.3214, 0.4858, 0.6185], ["S", "2i", 0.3335, 0.0309, 0.8806], ["S", "2i", 0.343, 0.6171, 0.1213], ["S", "2i", 0.3467, 0.218, 0.3815]], "relaxed_in": "r²SCAN", "starting_structure": "a guess, made by putting other elements into another crystal's structure, and relaxing or resizing it with learned potentials"}, "ground_state": {"method": "r²SCAN", "program": "dft", "energy_above_hull_meV_per_atom": 12, "band_gap_eV": 1.59, "magnetic_order": "none"}, "notes_on_the_results": {"notes": ["In r²SCAN the conduction-band bottom is at the zone-boundary point k = (0.5, 0.5, 0), where G₀W₀'s band is too near its own bottom to tell which is lower.", "On 18 k-points, with the screening and the empty bands cut off at 100 eV, G₀W₀'s gap is an unconverged 2.69 eV. Extrapolating the mesh, from 4 and 18 points, changes that by +0.01 eV. Extrapolating the basis, by runs with harder PAW files and cutoffs of up to 260 eV on a coarser mesh, and by a remainder that is fitted to higher cutoffs in small cells, changes it by +0.02 eV. The numerical error is about ±0.07 eV, mostly from the basis.", "The remaining notes are on the crystal's structure and ground state.", "The crystal lies 12 meV per atom above another structure of this formula, one from the Materials Project in space group Fddd."]}, "run_times": {"this_property": ["G₀W₀@r²SCAN quasiparticle energies with their ground state, 3 runs (20 atoms, 4 k-points): from 35 s (1,056 bands, 100 eV screening cutoff) to 71 s (1,130 bands, 105 eV screening cutoff) on 4 vCPUs (AMD EPYC), summing to 2.4 min.", "G₀W₀@r²SCAN quasiparticle energies with their ground state, 2 runs (20 atoms): 31 s (18 k-points, 1,056 bands, 100 eV screening cutoff) and 68 s (4 k-points, 4,172 bands, 260 eV screening cutoff) on 60 vCPUs.", "G₀W₀@r²SCAN quasiparticle energies with their ground state (20 atoms, 4 k-points, 2,149 bands, 165 eV screening cutoff): 60 s on 16 vCPUs (AMD EPYC).", "r²SCAN single point with band energies (20 atoms, 24 k-points, bands at 8 k-points): 14 s on 4 vCPUs (AMD EPYC).", "Together these used 2.1 vCPU-hours."]}}